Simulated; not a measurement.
{"title": "Dissociative adsorption, on bare W(110): Ni(CO)₄ dissociates at its bond to CO", "sort": "dissociative adsorption", "process": "Steps of this sort occur in chemical vapour and atomic layer deposition. These molecules and this surface are one of many combinations that were calculated for comparison, and need not be a working process.", "equation": "Ni(CO)₄ → Ni(CO)₃* + CO*", "notation": "A star marks what is bound to the surface. CO is carbonyl.", "surface": "bare W(110)", "molecules": ["Ni(CO)₄, tetracarbonylnickel"], "series": [{"series": "on several surfaces: Ni(CO)₄ dissociates at its bond to CO", "what_changes": "the surface", "here": "bare W(110)"}], "method": {"slab": "The slab was cut from the bulk crystal, with 4 atomic layers. The lowest 2 are held at the bulk's places. The cell has r²SCAN+rVV10's own lattice constants. For this record DFT relaxed all but the 32 held atoms of the slab's 64 (W₆₄), in a periodic cell of 10.95 by 10.95 Å at 109° (1.13 nm²) that is 27.5 Å high.", "dft": "Plane-wave PAW DFT in our DFT code, with a cutoff of 540 eV (around which the plane waves fade out), a 3×3 mesh of k-points centred on Γ, Gaussian smearing of 0.2 eV and a dipole correction. Each gas is one molecule in a box, at the same cutoff. Structures were converged on r²SCAN+rVV10's own forces, to 0.03 eV/Å unless a doubt says otherwise, by our optimiser, in which a learned potential only chooses the next point. Each energy is then a single point with a search for lower electronic states, magnetic ones included. The values in rev-vdW-DF2 and RPBE are such single points on r²SCAN+rVV10's structures, and not those methods' own minima or saddles. RPBE has no dispersion term, so can put a state that dispersion binds, as it does a large adsorbed molecule, far too high.", "search": "Paths were searched with the potential PET-MAD (PET-MAD-S 1.6, learned from r²SCAN without spin), with D3(BJ) added. From 8 choices of reacting atoms it relaxed 224 poses with the bonds half made, tried to climb from 32 of them to saddles, and drove the bonds from 20 other starts, and found 31 paths, repeats included. The choices were of these sorts: over one W atom; with the molecule's Ni brought to a W atom bonded to ten W, and its C to a W atom bonded to ten W; with only the ligand brought to a W atom bonded to ten W. A second learned potential made 169 further searches for saddles and relaxed 200 poses of the adsorbed gas. 9 of the lowest paths were then tried in DFT. The record gives one that runs downhill from the gas if there is one, and otherwise the lowest, preferring those without side reactions. Each saddle has a negative curvature in DFT, and was followed down on both sides. A lower path, or another reaction altogether, may exist. Any barrier between the gas and the path's start wasn't searched for in DFT.", "zero_point_terms": "They are harmonic, from the vibrations of 11 atoms at and around the reacting bonds, with all the others held. Each is for r²SCAN+rVV10's own states, and needn't suit a method whose value is between others.", "warnings": "The optimiser's points go through the program's interface for dynamics, which can warn of a trajectory's energy whenever the search jumps to an unrelated structure. A real change of electronic state at a given structure shows against its single point, and is then listed as a doubt."}, "known_errors": ["This sort of step missed our check against measurements. Against 10 barriers from the gas to the dissociation of H₂, CH₄ and NH₃ on elemental metals, derived from experiments, r²SCAN+rVV10 was off by 0.34 eV on average (55% of their mean size), and too low in 9. Of 24 differences over 0.3 eV between those cases, r²SCAN+rVV10 had the right sign in 24, and was off by 0.26 eV (35%) on average. Most of the references are for a rigid face, where ours relaxes. That of H₂ on Ru is on the way in from the gas, where ours is a later saddle. No precursor was checked.", "In 97 random steps of this kind, searched with one potential, a second search with twice the tries found a path more than 0.1 eV lower, or one with no barrier, in 16, where barriers averaged 0.9 eV. Three slower ones hadn't ended, and neither search can find a mechanism that wasn't among its routes.", "On our structures, mostly of non-metals, VASP's single points repeated 133 of r²SCAN+rVV10's barriers to 0.008 eV on average (1% of their mean size), and 159 reaction energies to 0.012 eV (1%). A finer k-mesh moved such values by under 0.01 eV on average (under 1%), and by 0.17 eV at most.", "Energies are electronic ones, extrapolated to no smearing, with no zero-point, thermal or entropy terms and no spin–orbit coupling. They hold for this slab and coverage, and the slab's size wasn't varied for this case."], "doubts": ["Some of these results are doubtful; see the notes after them."], "reacting_bonds": {"site_and_mechanism": "with the molecule's Ni brought to a W atom bonded to ten W, and its C to a W atom bonded to ten W", "bonds_to_break": ["Ni65–C66"], "pairs_that_the_search_drew_together": ["Ni65–W52", "C66–W53"]}, "outcome": "One saddle was found on the path.", "values": [{"quantity": "barrier", "definition": "The energy of the saddle less that of the path's start.", "eV": {"r²SCAN+rVV10": 0.2, "rev-vdW-DF2": 0.2, "RPBE": 0.14}, "agreement": "The slab's 2 methods with dispersion span 0.00 eV, or 0% of r²SCAN+rVV10's value.", "zero_point_term_to_add_eV": {"r²SCAN+rVV10": -0.01}}, {"quantity": "saddle's energy from the gas", "definition": "The energy of the saddle less that of the reactants apart. It's negative where the saddle lies below the gas's level.", "eV": {"r²SCAN+rVV10": -5.0, "rev-vdW-DF2": -4.36, "RPBE": -2.47}, "agreement": "The slab's 2 methods with dispersion agree on the sign, and span 0.64 eV, or 13% of r²SCAN+rVV10's value. RPBE, without dispersion, has the same sign as r²SCAN+rVV10.", "zero_point_term_to_add_eV": {"r²SCAN+rVV10": -0.05}}, {"quantity": "reverse barrier", "definition": "The energy of the saddle less that of the path's end.", "eV": {"r²SCAN+rVV10": 0.16, "rev-vdW-DF2": 0.13, "RPBE": 0.07}, "agreement": "The slab's 2 methods with dispersion span 0.03 eV, or 19% of r²SCAN+rVV10's value.", "zero_point_term_to_add_eV": {"r²SCAN+rVV10": 0.0}}, {"quantity": "adsorption energy", "definition": "The energy of the path's start less that of the reactants apart. It's negative where the gas binds, before it reacts. Only places near the reacting sites were searched.", "eV": {"r²SCAN+rVV10": -5.21, "rev-vdW-DF2": -4.56, "RPBE": -2.61}, "agreement": "The slab's 2 methods with dispersion agree on the sign, and span 0.65 eV, or 12% of r²SCAN+rVV10's value. RPBE, without dispersion, has the same sign as r²SCAN+rVV10.", "zero_point_term_to_add_eV": {"r²SCAN+rVV10": -0.04}}, {"quantity": "reaction energy", "definition": "The energy of the path's end less that of the reactants apart. It's negative where the step releases energy. The product is the minimum in which this path ends, and may not be the lowest.", "eV": {"r²SCAN+rVV10": -5.16, "rev-vdW-DF2": -4.5, "RPBE": -2.54}, "agreement": "The slab's 2 methods with dispersion agree on the sign, and span 0.66 eV, or 13% of r²SCAN+rVV10's value. RPBE, without dispersion, has the same sign as r²SCAN+rVV10.", "zero_point_term_to_add_eV": {"r²SCAN+rVV10": -0.06}}, {"quantity": "reaction energy to the lowest product found", "definition": "The same equation's energy, to the lowest product of a separate search over sites and conformers, which a learned potential proposed and DFT relaxed. No path to that product was calculated. This case's series take this value. Its route or site, before it relaxed: over one W atom. In it Ni65 is bonded to C66, C70, C72, W49, W53 and W52; C68 is bonded to O69, W56, W51 and W55.", "eV": {"r²SCAN+rVV10": -5.39, "rev-vdW-DF2": -4.76, "RPBE": -2.92}, "agreement": "The slab's 2 methods with dispersion agree on the sign, and span 0.63 eV, or 12% of r²SCAN+rVV10's value. RPBE, without dispersion, has the same sign as r²SCAN+rVV10."}], "rate_constants": {"about": "log₁₀ of rates in s⁻¹ over one saddle at one site, by harmonic transition-state theory. Each takes its method's energies, and r²SCAN+rVV10's quantum vibrations of the atoms that the zero-point terms cover, with those under 50 cm⁻¹ raised to that. The spread is that of the methods with dispersion. It isn't the whole error, since tunnelling, other paths, anharmonic motion and the other atoms' entropy are left out. None is given where a barrier is too low for the theory, or from a molecule that the method binds by under 3kT. They haven't been checked against measurements, and aren't rates of growth or etching.", "tables": [{"of": "From the path's start over the saddle. The molecule can desorb instead, so this doesn't rank gases by how readily they react.", "rates": [{"celsius": 100, "log10_per_second": {"r²SCAN+rVV10": 10.2, "rev-vdW-DF2": 10.3, "RPBE": 11.1}, "spread_in_decades": 0.1}, {"celsius": 200, "log10_per_second": {"r²SCAN+rVV10": 10.7, "rev-vdW-DF2": 10.8, "RPBE": 11.5}, "spread_in_decades": 0.1}, {"celsius": 300, "log10_per_second": {"r²SCAN+rVV10": 11.1, "rev-vdW-DF2": 11.2, "RPBE": 11.7}, "spread_in_decades": 0.1}, {"celsius": 400, "log10_per_second": {"r²SCAN+rVV10": 11.4, "rev-vdW-DF2": 11.5, "RPBE": 11.9}, "spread_in_decades": 0.1}]}, {"of": "Backwards from the path's end over the saddle.", "rates": [{"celsius": 100, "log10_per_second": {"r²SCAN+rVV10": 10.4, "rev-vdW-DF2": 10.8, "RPBE": 11.6}, "spread_in_decades": 0.4}, {"celsius": 200, "log10_per_second": {"r²SCAN+rVV10": 10.9, "rev-vdW-DF2": 11.2, "RPBE": 11.9}, "spread_in_decades": 0.3}, {"celsius": 300, "log10_per_second": {"r²SCAN+rVV10": 11.2, "rev-vdW-DF2": 11.4, "RPBE": 12.0}, "spread_in_decades": 0.2}, {"celsius": 400, "log10_per_second": {"r²SCAN+rVV10": 11.4, "rev-vdW-DF2": 11.6, "RPBE": 12.1}, "spread_in_decades": 0.2}]}]}, "notes": ["In the potential, 9 of the 31 paths that were found reached the product with no saddle."], "states": {"about": "All of these are r²SCAN+rVV10's, unless a key names another method. An atom's number is its place in the cell, and a bonded neighbour is any atom within about 1.3 times the sum of the covalent radii, which at a saddle can be a mere contact. Energies count from the surface before the step, with any arriving gas far away. An imaginary wavenumber is from DFT's curvature along a direction that the optimiser's model gave, so its size is a lower limit. Stiff vibrations are the harmonic ones above 1300 cm⁻¹, of the atoms around the reacting bonds alone. Where a molecule has no bound empty level, its LUMO is a state of its box. A d band's centre is taken from 10 eV below the Fermi level to 5 eV above. The dipole is the whole cell's, and is positive where its positive end is on top.", "in_order": [{"state": "the surface before the step", "is": "a minimum", "bonded_neighbours_Å": {"W52": "10 W at 2.68 to 3.16", "W53": "10 W at 2.68 to 3.16"}, "bader_charges_e": {"W52": -0.06, "W53": -0.06}, "work_function_eV": 4.99, "d_band_centres_from_the_fermi_level_eV": {"W52": -0.2, "W53": -0.2}, "dipole_e_Å": 0.06}, {"state": "the arriving gas", "is": "a molecule of NiC₄O₄", "lengths_Å": {"Ni65–C66": 1.79}, "stiff_vibrations_per_cm": [2095, 2095, 2096, 2170], "bonded_neighbours_Å": {"Ni65": "C72 1.79, C68 1.79, C70 1.79, C66 1.79", "C66": "O67 1.14, Ni65 1.79"}, "bader_charges_e": {"Ni65": 0.61, "C66": 1.03}, "homo_lumo_gap_eV": {"r²SCAN+rVV10": 4.84}}, {"state": "the path's start", "is": "a minimum", "energy_eV": -5.21, "lengths_Å": {"Ni65–C66": 1.97, "Ni65–W52": 2.6, "C66–W53": 2.31}, "stiff_vibrations_per_cm": [1440, 1476, 2124], "bonded_neighbours_Å": {"W52": "C70 2.04, Ni65 2.60, 10 W at 2.64 to 3.27", "W53": "O67 2.23, C66 2.31, 10 W at 2.71 to 3.17", "Ni65": "C72 1.79, C68 1.94, C70 1.95, C66 1.97, W52 2.60, W64 2.67, W49 2.80", "C66": "O67 1.24, Ni65 1.97, W49 2.07, W53 2.31"}, "bader_charges_e": {"W52": 0.34, "W53": 0.36, "Ni65": 0.43, "C66": 0.22, "sum over the atoms from the gas": -2.9}, "work_function_eV": 5.14, "dipole_e_Å": -0.04, "other_bonds_since_the_reactants": "W49–Ni65, W49–C66, W51–C70, W51–O71, W52–C70, W53–O67, W61–C68, W61–O69 and 5 more formed"}, {"state": "the saddle", "is": "a saddle", "energy_eV": -5.0, "lengths_Å": {"Ni65–C66": 2.9, "Ni65–W52": 2.58, "C66–W53": 2.29}, "imaginary_wavenumber_per_cm": 76, "stiff_vibrations_per_cm": [1434, 1601, 2103], "bonded_neighbours_Å": {"W52": "C70 2.04, Ni65 2.58, 10 W at 2.65 to 3.25", "W53": "C66 2.29, O67 2.42, 10 W at 2.68 to 3.18", "Ni65": "C72 1.78, C68 1.87, C70 1.92, W52 2.58, W64 2.60, W49 2.89", "C66": "O67 1.22, W49 1.97, W53 2.29"}, "bader_charges_e": {"W52": 0.31, "W53": 0.28, "Ni65": 0.36, "C66": 0.29, "sum over the atoms from the gas": -2.96}, "work_function_eV": 5.23, "dipole_e_Å": -0.09, "other_bonds_since_the_reactants": "W49–Ni65, W49–C66, W51–C70, W51–O71, W52–C70, W53–O67, W61–C68, W61–O69 and 5 more formed"}, {"state": "the path's end", "is": "a minimum", "energy_eV": -5.16, "lengths_Å": {"Ni65–C66": 3.31, "Ni65–W52": 2.57, "C66–W53": 2.34}, "stiff_vibrations_per_cm": [1391, 1431, 2097], "bonded_neighbours_Å": {"W52": "C70 2.04, Ni65 2.57, 10 W at 2.65 to 3.25", "W53": "C66 2.34, O67 2.42, 10 W at 2.68 to 3.18", "Ni65": "C72 1.77, C68 1.87, C70 1.93, W52 2.57, W64 2.58, W49 2.90", "C66": "O67 1.27, W49 1.95, W54 2.30, W53 2.34"}, "bader_charges_e": {"W52": 0.31, "W53": 0.26, "Ni65": 0.34, "C66": 0.0, "sum over the atoms from the gas": -3.27}, "work_function_eV": 5.23, "dipole_e_Å": -0.09, "other_bonds_since_the_reactants": "W49–Ni65, W49–C66, W51–C70, W51–O71, W52–C70, W53–O67, W54–C66, W54–O67 and 7 more formed"}]}, "structures": {"about": "Positions in Å of the reacting groups and the atoms that hold them, with the vacuum along +z. The slab is periodic in its plane, so two bonded atoms may be printed a cell apart. The minima and saddles are r²SCAN+rVV10's.", "the path's start": "W49 3.63 5.18 12.71; W51 5.46 -0.02 12.76; W52 4.67 2.59 12.56; W53 6.41 5.15 12.71; W54 5.46 7.77 12.62; W61 0.83 5.20 12.73; W63 2.70 -0.01 12.68; W64 1.82 2.56 12.78; Ni65 3.46 3.28 14.76; C66 4.82 4.63 14.31; O67 5.91 4.86 14.86; C68 1.67 3.91 14.37; O69 1.00 4.81 14.91; C70 3.75 1.50 14.02; O71 3.96 0.24 14.45; C72 3.58 3.25 16.54; O73 3.67 3.22 17.67", "the saddle": "W49 3.67 5.21 12.71; W51 5.46 -0.01 12.77; W52 4.65 2.60 12.58; W53 6.46 5.15 12.67; W54 5.46 7.78 12.64; W61 0.84 5.20 12.75; W63 2.70 -0.01 12.68; W64 1.82 2.57 12.75; Ni65 3.38 3.18 14.74; C66 4.85 5.63 14.23; O67 5.84 5.82 14.91; C68 1.69 3.89 14.39; O69 1.01 4.82 14.88; C70 3.82 1.45 14.05; O71 3.99 0.19 14.46; C72 3.80 3.56 16.43; O73 4.10 3.80 17.50", "the path's end": "W49 3.67 5.18 12.69; W51 5.47 -0.03 12.77; W52 4.65 2.59 12.58; W53 6.45 5.17 12.68; W54 5.47 7.78 12.69; W61 0.84 5.19 12.75; W63 2.70 -0.01 12.67; W64 1.82 2.57 12.75; Ni65 3.36 3.15 14.74; C66 4.77 6.06 14.04; O67 5.83 6.53 14.58; C68 1.68 3.88 14.39; O69 1.01 4.82 14.87; C70 3.84 1.42 14.05; O71 3.99 0.16 14.46; C72 3.87 3.67 16.36; O73 4.23 4.02 17.38"}, "notes_on_the_results": {"doubts": ["Another proposed path, which might be lower, came to nothing in DFT. The path has a hump, at which no saddle was found."]}, "run_times": ["search for the step's paths with the learned potential PET-MAD and D3(BJ) (73 atoms): 1,977 s on 16 vCPUs (AMD EPYC).", "first guesses at the step's saddles with the learned potential PET-MAD and D3(BJ) (73 atoms): 377 s on 16 vCPUs (AMD EPYC).", "searches for saddles and their ends with a learned potential, and not DFT, 3 runs (73 atoms): 21 to 289 s each on one shared H100.", "turning groups about their bonds, with no energies: 3 s on 4 vCPUs (AMD EPYC).", "relaxations with a learned potential, and not DFT, 2 runs (73 atoms): 30 to 39 s each on one shared H100.", "checks of the proposed structures with the learned potential PET-MAD and D3(BJ), 2 runs (73 atoms): 23 to 108 s each on 8 vCPUs (AMD EPYC, Intel Xeon).", "r²SCAN+rVV10 relaxation in our DFT code, with the learned potential PET-MAD choosing the steps, 9 runs (64 to 73 atoms): 177 to 615 s each on 16 vCPUs (AMD EPYC, Intel Xeon).", "r²SCAN+rVV10 single point in our DFT code, with a search for lower electronic states, 12 runs (64 to 73 atoms): 716 to 3,116 s each on 16 vCPUs (AMD EPYC, Intel Xeon, Intel Xeon 6975P-C).", "r²SCAN+rVV10 relaxation of a molecule in our DFT code, with the learned potential PET-MAD choosing the steps (9 atoms): 34 s on 8 vCPUs (AMD EPYC).", "r²SCAN+rVV10 single point of a molecule in our DFT code, with a search for lower electronic states (9 atoms): 33 s on 8 vCPUs (AMD EPYC).", "r²SCAN+rVV10 search for saddles and their ends in our DFT code, with the learned potential PET-MAD choosing the steps (73 atoms): 23,386 s on 16 vCPUs (AMD EPYC).", "search for the lowest product with the learned potential PET-MAD and D3(BJ) (73 atoms): 194 s on 16 vCPUs (AMD EPYC).", "rev-vdW-DF2 single point in our DFT code, with a search for lower electronic states, 2 runs (64 to 73 atoms): 375 to 525 s each on 16 vCPUs (AMD EPYC, Intel Xeon).", "RPBE single point in our DFT code, with a search for lower electronic states, 2 runs (64 to 73 atoms): 444 to 550 s each on 16 vCPUs (AMD EPYC).", "rev-vdW-DF2 single point of a molecule in our DFT code, with a search for lower electronic states (9 atoms): 54 s on 8 vCPUs (Intel Xeon).", "RPBE single point of a molecule in our DFT code, with a search for lower electronic states (9 atoms): 12 s on 8 vCPUs (AMD EPYC).", "rev-vdW-DF2 single points on 3 structures in our DFT code, with a search for lower electronic states (73 atoms): 1,948 s on 16 vCPUs (AMD EPYC 9755).", "RPBE single points on 3 structures in our DFT code, with a search for lower electronic states (73 atoms): 2,282 s on 16 vCPUs (Intel Xeon Platinum 8488C).", "r²SCAN+rVV10 force constants by finite differences in our DFT code, 4 runs (64 to 73 atoms): 347 to 4,590 s each on 16 vCPUs (AMD EPYC, Intel Xeon, Intel Xeon 6975P-C).", "r²SCAN+rVV10 force constants by finite differences in our DFT code (9 atoms): 457 s on 8 vCPUs (Intel Xeon)."]}